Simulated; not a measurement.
{"formula": "AgScSe2", "space_group": "P-3m1", "property": "large polarons", "method": {"name": "r²SCAN, by Fröhlich's model and Feynman's solution of it, from the band masses, the Born charges and the vibrations at Γ", "program": "dft", "known_error": "In our tests on six simple semiconductors and halides, the electrons' coupling lay within 20% of the value that follows from measurements in five (listed by Devreese, arXiv:cond-mat/0004497) and was half of it in CuCl (whose measured phonon we took from memory), and holes, edges of d or f bands and compounds of Pb, Bi or Po weren't tested."}, "notes": ["Spin–orbit coupling is left out. Where the edge is made of the p, d or f levels of Se, it can change a mass severalfold, and the other values change with the mass.", "Masses are in electron masses, at the polar phonons' energy from each band edge, and α is the Fröhlich coupling. The model leaves out short-range forces, which can trap a carrier whatever its α.", "The remaining notes are on the crystal's structure and ground state.", "r²SCAN puts Cu's and Ag's filled d levels too high, so such a compound's gap is typically 0.6 to 1.1 eV too narrow, and can close."], "caution": "Some of these results are doubtful; see the notes after them.", "values": {"electron_frohlich_coupling": 1.03, "electron_polaron_binding_meV": 27, "electron_polaron_mass_m_e": 0.73, "hole_frohlich_coupling": 0.768, "hole_polaron_binding_meV": 20, "hole_polaron_mass_m_e": 0.43, "mean_longitudinal_polar_phonon_meV": 26}, "structure": {"cell": {"a": 3.896, "c": 6.626}, "sites": [["Ag", "1a", 0, 0, 0], ["Sc", "1b", 0, 0, 0.5], ["Se", "2d", "1/3", "2/3", 0.2683]], "relaxed_in": "r²SCAN", "starting_structure": "a calculated one from the Materials Project"}, "ground_state": {"method": "r²SCAN", "program": "dft", "energy_above_hull_meV_per_atom": 0, "magnetic_order": "none"}, "notes_on_the_results": {"notes": ["ε∞ is 10.23 and ε₀ is 23.4, and 1/ε∞ − 1/ε₀, as a mean over directions, is 0.0541. The longitudinal polar modes that screen most lie between 13 and 36 meV.", "Electrons, at L: the conductivity mass is 0.59, and α uses ⟨√m⟩² = 0.65. Summed over the polar modes, α is 1.03, and with a mean phonon of 26 meV the length √(ħ/2mω) is 15.0 Å. The polaron is bound by 27.0 meV, and its mass is 0.73. With the band's anisotropy, the coupling is taken to add to the polaron's mass as α = 1.18 would in a round band. By direction and band, the masses run from about 0.33 to 1.5 or more, so one mass stands for them only roughly.", "Holes, at A: the conductivity mass is 0.37, and α uses ⟨√m⟩² = 0.37, over 2 bands. Summed over the polar modes, α is 0.77, and with a mean phonon of 26 meV the length √(ħ/2mω) is 20.0 Å. The polaron is bound by 20.1 meV, and its mass is 0.43. By direction and band, the masses run from about 0.16 to 0.81 or more, so one mass stands for them only roughly.", "With so narrow a calculated gap, ε∞ and a light band's mass can be far off, and the polarons' values with them."]}, "run_times": {"this_property": ["r²SCAN DFPT Γ-point phonons, permittivity and Born charges with their ground state (4 atoms, 196 k-points, 600-point k-mesh for the field's response in a reduced basis): 2.5 min on 4 vCPUs (AMD EPYC).", "r²SCAN single point with band energies, 3 runs (4 atoms, 144 k-points): from 2 s (bands at 12 k-points) to 4 s (bands at 98 k-points) on 4 vCPUs (AMD EPYC), summing to 9 s.", "Together these used 11 vCPU-minutes."]}}